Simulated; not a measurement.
{"formula": "Sc3V3Ru10B4", "space_group": "Amm2", "property": "electric field gradients and quadrupole couplings", "method": {"name": "r²SCAN", "program": "dft", "known_error": "In our tests on 74 crystals, 83 quadrupole couplings of various elements lay typically 10% from the measured ones, and within 25% four times in five, though small ones can be far off."}, "notes": ["The gradients are for atoms at rest. Vzz is the tensor's principal value of largest size. A coupling is the size of eQVzz/h, for the isotope's tabulated quadrupole moment Q (Stone, IAEA, INDC(NDS)-0833, 2021). A site's number counts its element's sites in the structure's order."], "caution": "Some of these results are doubtful; see the notes after them.", "structure": {"cell": {"a": 2.984, "b": 13.07, "c": 13.089}, "sites": [["Sc", "2a", 0, 0, 0], ["Sc", "4d", 0, 0.1747, 0.3264], ["V", "2a", 0, 0, 0.6508], ["V", "4d", 0, 0.2473, 0.0751], ["Ru", "2b", 0.5, 0, 0.3293], ["Ru", "2b", 0.5, 0, 0.816], ["Ru", "4e", 0.5, 0.1043, 0.5144], ["Ru", "4e", 0.5, 0.1093, 0.1482], ["Ru", "4e", 0.5, 0.1736, 0.713], ["Ru", "4e", 0.5, 0.1784, 0.9339], ["B", "2a", 0, 0, 0.2047], ["B", "2a", 0, 0, 0.4512], ["B", "4d", 0, 0.1243, 0.8251]], "relaxed_in": "r²SCAN", "starting_structure": "a guess, made by putting other elements into another crystal's structure, and relaxing or resizing it with learned potentials"}, "values": {"sites": {"Sc1": {"Vzz_1e21_V_per_m2": 2.51, "asymmetry": 0.32, "isotope": "45Sc", "quadrupole_coupling_size_MHz": 13.3, "highest_NQR_line_MHz": 2.83}, "Sc2": {"Vzz_1e21_V_per_m2": 2.64, "asymmetry": 0.96, "isotope": "45Sc", "quadrupole_coupling_size_MHz": 14.0, "highest_NQR_line_MHz": 2.71}, "V1": {"Vzz_1e21_V_per_m2": 2.48, "asymmetry": 0.56, "isotope": "51V", "quadrupole_coupling_size_MHz": 3.12, "highest_NQR_line_MHz": 0.646}, "V2": {"Vzz_1e21_V_per_m2": -1.29, "asymmetry": 0.14, "isotope": "51V", "quadrupole_coupling_size_MHz": 1.63, "highest_NQR_line_MHz": 0.348}, "Ru1": {"Vzz_1e21_V_per_m2": 7.53, "asymmetry": 0.84, "isotope": "101Ru", "quadrupole_coupling_size_MHz": 83.7, "highest_NQR_line_MHz": 22.7}, "Ru2": {"Vzz_1e21_V_per_m2": -7.62, "asymmetry": 0.05, "isotope": "101Ru", "quadrupole_coupling_size_MHz": 84.8, "highest_NQR_line_MHz": 25.4}, "Ru3": {"Vzz_1e21_V_per_m2": -4.91, "asymmetry": 0.15, "isotope": "101Ru", "quadrupole_coupling_size_MHz": 54.6, "highest_NQR_line_MHz": 16.3}, "Ru4": {"Vzz_1e21_V_per_m2": -2.31, "asymmetry": 0.48, "isotope": "101Ru", "quadrupole_coupling_size_MHz": 25.7, "highest_NQR_line_MHz": 7.4}, "Ru5": {"Vzz_1e21_V_per_m2": -3.21, "asymmetry": 0.49, "isotope": "101Ru", "quadrupole_coupling_size_MHz": 35.7, "highest_NQR_line_MHz": 10.3}, "Ru6": {"Vzz_1e21_V_per_m2": 1.86, "asymmetry": 0.01, "isotope": "101Ru", "quadrupole_coupling_size_MHz": 20.7, "highest_NQR_line_MHz": 6.22}, "B1": {"Vzz_1e21_V_per_m2": -0.02}, "B2": {"Vzz_1e21_V_per_m2": 0.08, "asymmetry": 0.99, "isotope": "11B", "quadrupole_coupling_size_MHz": 0.08, "highest_NQR_line_MHz": 0.046}, "B3": {"Vzz_1e21_V_per_m2": 0.06, "asymmetry": 0.82, "Vzz_axis": "at 46° to its shortest bond (to Ru)", "isotope": "11B", "quadrupole_coupling_size_MHz": 0.061, "highest_NQR_line_MHz": 0.034}}}, "ground_state": {"method": "r²SCAN", "program": "dft", "energy_above_hull_meV_per_atom": 0, "magnetic_order": "none"}, "notes_on_the_results": {"notes": ["By Löwdin's projections, B1's p orbital along the axis of Vzz holds 0.90 electrons, and the two across it 0.86 each on average; B2's p orbital along the axis of Vzz holds 0.89 electrons, and the two across it 0.88 each on average; B3's p orbital along the axis of Vzz holds 0.89 electrons, and the two across it 0.87 each on average. These counts move charge from anions to cations, so they compare only between sites with like neighbours, and to about 0.03 electron. In our tests an imbalance of under 0.2 electron followed the gradient poorly.", "At Sc1, Sc2, V1, V2, Ru1, Ru2, Ru3, Ru4, Ru5 and Ru6, a coarser mesh of k-points may change the gradient by up to a quarter, or by 0.04 × 10²¹ V/m² where it is small.", "At B1 the asymmetry comes out as 0.44, with Vzz along c, and 11B's coupling and highest NQR line as 0.02 and 0.01 MHz. Only Vzz is given as a value, and it shows only that the gradient is near zero, since in a metal so small a one may be mostly the k-mesh's noise.", "Where the asymmetry is near 1, Vzz's sign and axis say little."]}, "run_times": {"this_property": ["r²SCAN single point with electric field gradients, 2 runs (20 atoms): 29 s (360 k-points) and 79 s (700 k-points) on 16 vCPUs (AMD EPYC).", "r²SCAN single point (20 atoms, 360 k-points): 51 s on 16 vCPUs (AMD EPYC).", "Together these used 42 vCPU-minutes."]}}